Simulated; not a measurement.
{"formula": "MgTe", "space_group": "P6_3/m", "property": "Bader charges", "method": {"name": "r²SCAN+rVV10, with Bader's analysis of the density", "program": "our DFT code", "known_error": "In our tests on over 100 crystals, our DFT code's and VASP's mean charges of an element differed by 0.01 e in the median, and by about 0.3 e at most, in perchlorates, where our DFT code's match a calculation with all the electrons."}, "notes": ["A Bader charge is not an oxidation state: in a salt it's usually smaller, and in an alloy it also counts how the atoms share the space.", "Our own script averages the atoms' charges, and gives any maximum of the density on a bond between two like atoms of a non-metal or metalloid to those atoms.", "The values leave out spin–orbit coupling.", "The remaining notes are on the crystal's structure and ground state.", "The gap in r²SCAN+rVV10 is typically 20 to 30% too narrow, by our tests.", "With spin–orbit coupling a gap in r²SCAN+rVV10 is usually too narrow, so it needn't be nearer the real one than the gap without."], "caution": "The crystal's structure or ground state is in some doubt; see the notes after the results.", "structure": {"cell": {"a": 10.948, "c": 4.629}, "sites": [["Mg", "6h", 0.0685, 0.4217, 0.25], ["Te", "6h", 0.0918, 0.6903, 0.25]], "relaxed_in": "r²SCAN+rVV10", "starting_structure": "a calculated one from the Alexandria database"}, "values": {"mean_charges_e": {"Mg": 1.61, "Te": -1.61}, "mean_basin_volumes_Å3": {"Mg": 7.7, "Te": 61.8}}, "ground_state": {"method": "r²SCAN+rVV10", "program": "our DFT code", "energy_above_hull_meV_per_atom": 101, "magnetic_order": "none"}, "notes_on_the_results": {"notes": ["The basins leave out 13% of the cell, where the density is under 0.001 electrons per bohr³.", "The remaining notes are on the crystal's structure and ground state.", "The crystal lies 101 meV per atom above another structure of this formula, a measured one (COD 1538744) in space group P6_3mc."]}, "run_times": {"this_property": ["Our DFT code, r²SCAN+rVV10 single point with Bader charges (12 atoms, 128 k-points): 26 s on 4 vCPUs (AMD EPYC)."]}}